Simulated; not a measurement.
{"formula": "Hf3NiRh2InAl2", "space_group": "Amm2", "property": "orbital make-up of the electronic states", "method": {"name": "r²SCAN, with Löwdin's projections of the states", "program": "our DFT code", "known_error": "In our tests on 61 crystals, our DFT code and VASP agreed within 0.05 eV on a centre and 1 point on a share nine times in ten, but another choice of orbitals often changes a share by 10 to 60% of itself, and typically moves a centre by 0.1 eV, or by 0.3 for an early metal's d and 0.7 for a metal's p."}, "notes": ["Our DFT code projects the states on free atoms' orbitals, made orthogonal by Löwdin's method, and our own script averages over energy, so counts and shares are approximate.", "A shell's centre is the mean energy of the middle 80% of its filled states, over all its element's atoms, and its marks are the means around their 10% and 90% points. Its count includes its share of the bonds, so a formally empty shell has one too.", "Energies are from the Fermi level, and states are counted down to −12 eV, or −17 for Hf 5d, In 5s, In 5p and Al 3p. A shell may have gaps between its marks, so its centre is a mean and needn't be a level. Weight in a distant band can pull a mark far out, and the centre too.", "Densities of states are of both spins, and are converged to about 5%, except beside narrow peaks and in dips. Those at the Fermi level are averaged over about 0.1 eV, so beside a steep edge they take in its tail.", "The rest of the states lies in shells that aren't named, such as most elements' outer s, or in no orbital, as between the atoms. Most metals' empty p shells aren't projected on, so their neighbours' counts and shares take in part of that weight.", "These states are calculated without spin–orbit coupling, which would split Hf 5d and In 5p."], "values": {"filled_shells": {"Hf 5d": {"electrons_per_atom": 2.9, "centre_eV": -2.57, "lower_mark_eV": -5.3, "upper_mark_eV": -0.4}, "Ni 3d": {"electrons_per_atom": 8.9, "centre_eV": -2.14, "lower_mark_eV": -3.2, "upper_mark_eV": -1.0}, "Rh 4d": {"electrons_per_atom": 8.3, "centre_eV": -3.07, "lower_mark_eV": -4.4, "upper_mark_eV": -1.6}, "In 5s": {"electrons_per_atom": 1.1, "centre_eV": -6.34, "lower_mark_eV": -8.9, "upper_mark_eV": -2.2}, "In 5p": {"electrons_per_atom": 2.4, "centre_eV": -3.05, "lower_mark_eV": -6.7, "upper_mark_eV": -0.5}, "Al 3p": {"electrons_per_atom": 2.4, "centre_eV": -3.09, "lower_mark_eV": -6.4, "upper_mark_eV": -0.5}}, "states_at_the_fermi_level_per_eV_per_atom": 0.47, "mean_states_per_eV_per_atom_in_ranges_from_the_fermi_level": {"−1.5 to 0 eV": 0.66, "−0.3 to 0 eV": 0.66, "0 to 0.3 eV": 0.31, "0 to 1.5 eV": 0.44}, "shares_at_the_fermi_level_percent": {"Hf 5d": 37, "Rh 4d": 20, "Al 3p": 16, "Ni 3d": 9, "In 5p": 9, "the rest": 9}, "states_at_the_fermi_level_per_eV_per_atom_of_its_element": {"Hf 5d": 0.52, "Ni 3d": 0.38, "Rh 4d": 0.42, "In 5s": 0.018, "In 5p": 0.37, "Al 3p": 0.35}}, "structure": {"cell": {"a": 3.31, "b": 12.571, "c": 7.316}, "sites": [["Hf", "2a", 0, 0, 0], ["Hf", "4d", 0, 0.2043, 0.4112], ["Ni", "2a", 0, 0, 0.6304], ["Rh", "4e", 0.5, 0.1693, 0.1014], ["In", "2b", 0.5, 0, 0.3551], ["Al", "4e", 0.5, 0.1278, 0.7352]], "relaxed_in": "r²SCAN", "starting_structure": "a calculated one from the Open Quantum Materials Database"}, "ground_state": {"method": "r²SCAN", "program": "our DFT code", "energy_above_hull_meV_per_atom": 11, "magnetic_order": "none"}, "notes_on_the_results": {"notes": ["Within 1.5 eV of the Fermi level the density of states, per eV and atom and averaged over about 0.1 eV, is highest (0.89) at +1.30 eV. Within 1.5 eV of the Fermi level it is lowest (0.21) at +0.35 eV."]}, "run_times": {"this_property": ["Our DFT code, r²SCAN single point with density of states (9 atoms, 396 k-points, 2,420-point k-mesh for the density of states): 61 s on 16 vCPUs (AMD EPYC)."]}}